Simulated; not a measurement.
{"material": "amorphous AlLuO₃ on Si", "family": "amorphous insulators on silicon, germanium and other cubic channels", "design": {"channel": "Si", "host": "Al", "guest": "Lu", "share": 0.5, "nitrogen": 0}, "what": "one periodic stack of amorphous AlLuO₃ and Si(001), with two interfaces", "formula": "Al24Lu24O88Si88", "method": "A stack is periodic, with two abrupt interfaces on Si(001), and has no native oxide, interlayer, hydrogen or fixed charge. The insulator has just enough extra anions to take the electrons of the faces' cut bonds. The insulator was melted and quenched between the faces by the learned potential PET-MAD, with every mass set to 25 u, under restraints that keep the channel whole, its back bonds free of anions, the anions apart and the film unpolarised. Then r²SCAN relaxed it for up to about eight steps at one k-point, with the channel's inner planes held, and lined up the two sides by the potentials at their atoms. The insulator's edges are medians over 6 cells of the glass alone, which PET-MAD quenched and r²SCAN relaxed. They are from PBE0 with 1/ε∞ of exact exchange, in one snapshot of PET-MAD's zero-point and 300 K vibrations. The channel's edges are HSE06's at r²SCAN's lattice, with the valence edge raised as spin–orbit coupling raises r²SCAN's. The code is our DFT code, but for the channel's lattice and spin–orbit shift and the glass's ε∞, which are VASP's.", "check_against_measurements": {"summary": "This method failed its check, against internal photoemission from one group on 12 channels and photoemission from seven groups on silicon. Between channels, a change in the insulator's conduction edge over the channel's valence edge was 0.68 eV off (root mean square), where 0.5 was allowed and predicting no change gives 0.70. A change of insulator was 0.69 eV off for electrons, against 0.64, and 0.87 for holes, against 0.92. Without silica, both were about twice as far off as predicting no change. Against internal photoemission, the conduction edges of insulators other than silica lay 0.5 eV too low on silicon, on average, and 0.5 eV too high on germanium. Barriers for holes were 0.7 eV too high on average, and Al₂O₃'s and HfO₂'s on silicon 0.9 to 2.3 eV too high. Nine of the alloy channels weren't compared, SiGe among them. The channel's gap, which the barrier for electrons subtracts, is unchecked, as are the density, the permittivity and the bonds.", "properties": {}}, "caveats": ["The potential feels no long-range field, and it sets where the ions near the interface end up, and so the interface's dipole. Melting eight pairs again in r²SCAN moved their mean barriers by up to 0.7 eV, and the standard errors leave that out.", "A stack has a gap if r²SCAN gives it over 0.3 eV at its one k-point. The others are averaged in, and the mean is unsound if they are the majority.", "By our own rule, a cell is partly crystallised if its cations' strongest Bragg peak is over half a perfect crystal's. Glassy ones have 0.15 to 0.4 of it, and some lie between.", "The hybrid's gaps of these glasses can miss those of real films by about 2 eV either way. Silica's is 9.9 eV against a measured 8.9 (Afanas'ev and Stesmans, 2000)."], "against_photoemission": "This very pair wasn't compared. In the check's Al₂O₃ on Si, the insulator's conduction edge over the channel's valence edge is 1.37 eV below the median of 4 series of measurements (whose values span 0.6 eV), and the barrier for holes is 1.87 eV above the median of 6 series of measurements (whose values span 1.0 eV). In the check's Al₂Hf₂O₇ on Si, the insulator's conduction edge over the channel's valence edge is 0.76 eV below one group's measured value, and the barrier for holes is 1.77 eV above one group's measured value. In the check's AlLaO₃ on Si, the insulator's conduction edge over the channel's valence edge is within 0.1 eV of one group's measured value, and the barrier for holes is 0.36 eV above what follows from that group's gap of the insulator. In the check's LaLuO₃ on Si, the insulator's conduction edge over the channel's valence edge is 0.12 eV below one group's measured value, and the barrier for holes is 0.21 eV above what follows from that group's gap of the insulator. In the check's Lu₂O₃ on Si, the insulator's conduction edge over the channel's valence edge is 0.32 eV below one group's measured value, and the barrier for holes is 0.57 eV above what follows from that group's gap of the insulator. This design may miss by another amount.", "this_stack": {"electron_barrier_ev": 1.248, "hole_barrier_ev": 4.032, "r2scan_gap_at_one_k_point_ev": 1.04}, "mean_of_all_stacks": {"electron_barrier_ev": 1.73, "hole_barrier_ev": 3.55, "percent_with_a_gap": 90.0}, "partly_crystallised": false, "strongest_bragg_peak_of_the_cations": 0.177, "mean_atom_of_the_channel_faces": {"bonds_to_insulator_anions": 2.0, "bonds_to_insulator_cations": 0.0, "bonds_along_the_face": 0.0, "share_with_under_four_bonds": 0.0}, "largest_force_left_ev_angstrom": 0.084, "quench_ps": 13.8, "structure_from_learned_potential": {"lattice_angstrom": [[10.88, 0.0, 0.0], [0.0, 10.88, 0.0], [0.0, 0.0, 31.071]], "sites_fractional": [["Si", 0.983, 0.9883, 0.4362], ["Si", 0.2757, 0.2768, 0.4425], ["Si", 0.0262, 0.514, 0.4383], ["Si", 0.2216, 0.7288, 0.4354], ["Si", 0.5378, 0.0099, 0.4382], ["Si", 0.7262, 0.2343, 0.4394], ["Si", 0.4731, 0.4951, 0.4429], ["Si", 0.7808, 0.7758, 0.4394], ["Si", 0.1327, 0.3734, 0.3948], ["Si", 0.3781, 0.1219, 0.3999], ["Si", 0.1221, 0.8771, 0.3931], ["Si", 0.3712, 0.6257, 0.3938], ["Si", 0.6196, 0.3833, 0.3986], ["Si", 0.8717, 0.1307, 0.3946], ["Si", 0.6372, 0.8727, 0.3923], ["Si", 0.8784, 0.623, 0.397], ["Si", 0.0019, 0.2516, 0.3514], ["Si", 0.2531, 0.0028, 0.3521], ["Si", 0.9976, 0.7491, 0.3503], ["Si", 0.251, 0.5, 0.3495], ["Si", 0.5004, 0.2506, 0.353], ["Si", 0.7536, 0.0037, 0.349], ["Si", 0.5007, 0.7503, 0.3512], ["Si", 0.7489, 0.5008, 0.3528], ["Si", 0.125, 0.125, 0.3064], ["Si", 0.375, 0.375, 0.3064], ["Si", 0.125, 0.625, 0.3064], ["Si", 0.375, 0.875, 0.3064], ["Si", 0.625, 0.125, 0.3064], ["Si", 0.875, 0.375, 0.3064], ["Si", 0.625, 0.625, 0.3064], ["Si", 0.875, 0.875, 0.3064], ["Si", 0.0, 0.0, 0.2626], ["Si", 0.25, 0.25, 0.2626], ["Si", 0.0, 0.5, 0.2626], ["Si", 0.25, 0.75, 0.2626], ["Si", 0.5, 0.0, 0.2626], ["Si", 0.75, 0.25, 0.2626], ["Si", 0.5, 0.5, 0.2626], ["Si", 0.75, 0.75, 0.2626], ["Si", 0.125, 0.375, 0.2188], ["Si", 0.375, 0.125, 0.2188], ["Si", 0.125, 0.875, 0.2188], ["Si", 0.375, 0.625, 0.2188], ["Si", 0.625, 0.375, 0.2188], ["Si", 0.875, 0.125, 0.2188], ["Si", 0.625, 0.875, 0.2188], ["Si", 0.875, 0.625, 0.2188], ["Si", 0.0, 0.25, 0.1751], ["Si", 0.25, 0.0, 0.1751], ["Si", 0.0, 0.75, 0.1751], ["Si", 0.25, 0.5, 0.1751], ["Si", 0.5, 0.25, 0.1751], ["Si", 0.75, 0.0, 0.1751], ["Si", 0.5, 0.75, 0.1751], ["Si", 0.75, 0.5, 0.1751], ["Si", 0.125, 0.125, 0.1313], ["Si", 0.375, 0.375, 0.1313], ["Si", 0.125, 0.625, 0.1313], ["Si", 0.375, 0.875, 0.1313], ["Si", 0.625, 0.125, 0.1313], ["Si", 0.875, 0.375, 0.1313], ["Si", 0.625, 0.625, 0.1313], ["Si", 0.875, 0.875, 0.1313], ["Si", 0.0017, 0.9965, 0.0874], ["Si", 0.2433, 0.2575, 0.0859], ["Si", 0.995, 0.5045, 0.0858], ["Si", 0.24, 0.757, 0.0871], ["Si", 0.4916, 0.0101, 0.0866], ["Si", 0.7461, 0.2523, 0.0866], ["Si", 0.5016, 0.4944, 0.0892], ["Si", 0.7451, 0.7544, 0.0891], ["Si", 0.1186, 0.3848, 0.0396], ["Si", 0.3624, 0.1316, 0.04], ["Si", 0.1158, 0.8731, 0.0375], ["Si", 0.3644, 0.6174, 0.052], ["Si", 0.6205, 0.375, 0.0406], ["Si", 0.8697, 0.1186, 0.0468], ["Si", 0.6231, 0.8851, 0.0471], ["Si", 0.8565, 0.6238, 0.0436], ["Si", 0.9905, 0.2426, 0.0034], ["Si", 0.2034, 0.0398, 0.9966], ["Si", 0.9625, 0.7548, 0.9981], ["Si", 0.2763, 0.4916, 0.9987], ["Si", 0.4778, 0.2709, 0.9966], ["Si", 0.7693, 0.976, 0.0004], ["Si", 0.4937, 0.7445, 0.0156], ["Si", 0.6952, 0.5407, 0.9971], ["Lu", 0.1188, 0.2596, 0.8819], ["Al", 0.6493, 0.8532, 0.5174], ["O", 0.4606, 0.0437, 0.8377], ["O", 0.8407, 0.7536, 0.6444], ["O", 0.1338, 0.8832, 0.7784], ["O", 0.6228, 0.1281, 0.4512], ["Al", 0.7267, 0.3342, 0.5377], ["Lu", 0.885, 0.1176, 0.5372], ["O", 0.3597, 0.7814, 0.6822], ["O", 0.4006, 0.8026, 0.9814], ["O", 0.8175, 0.0747, 0.6103], ["O", 0.8861, 0.9941, 0.8023], ["O", 0.8915, 0.3036, 0.5561], ["O", 0.9857, 0.45, 0.4821], ["Al", 0.6074, 0.6395, 0.7595], ["O", 0.5675, 0.7939, 0.7623], ["Al", 0.3779, 0.1702, 0.6636], ["Lu", 0.4, 0.4477, 0.9079], ["O", 0.7233, 0.0471, 0.9587], ["O", 0.9545, 0.4906, 0.7906], ["O", 0.0752, 0.4405, 0.8986], ["Al", 0.9468, 0.3263, 0.7863], ["Lu", 0.5694, 0.5639, 0.5489], ["O", 0.8181, 0.3498, 0.8797], ["O", 0.2429, 0.017, 0.9462], ["O", 0.5216, 0.1411, 0.6915], ["O", 0.7847, 0.3003, 0.7889], ["O", 0.7461, 0.3679, 0.6887], ["O", 0.8318, 0.1049, 0.7043], ["O", 0.6729, 0.1855, 0.5579], ["O", 0.3556, 0.9922, 0.7431], ["O", 0.0979, 0.146, 0.9867], ["O", 0.7135, 0.6238, 0.8022], ["O", 0.8673, 0.8673, 0.9856], ["Al", 0.7091, 0.3265, 0.8394], ["O", 0.5316, 0.2791, 0.7914], ["Al", 0.3817, 0.4343, 0.6263], ["O", 0.032, 0.0539, 0.4811], ["O", 0.2997, 0.8063, 0.5822], ["O", 0.5167, 0.2246, 0.9488], ["Lu", 0.1714, 0.9607, 0.5972], ["O", 0.1241, 0.6231, 0.4509], ["Al", 0.6804, 0.0436, 0.5843], ["O", 0.6679, 0.6201, 0.7065], ["Lu", 0.7903, 0.1789, 0.9165], ["O", 0.0289, 0.5353, 0.571], ["O", 0.2249, 0.2292, 0.4888], ["Lu", 0.5304, 0.9503, 0.7211], ["Al", 0.4918, 0.8843, 0.8533], ["O", 0.8824, 0.8843, 0.4517], ["O", 0.3065, 0.281, 0.8988], ["O", 0.0812, 0.775, 0.6108], ["O", 0.9941, 0.6681, 0.9563], ["O", 0.5654, 0.3711, 0.5397], ["Lu", 0.352, 0.5953, 0.7001], ["O", 0.366, 0.8208, 0.8254], ["O", 0.6792, 0.5475, 0.6198], ["Al", 0.1123, 0.2241, 0.7021], ["Al", 0.5727, 0.1344, 0.8139], ["Al", 0.0565, 0.8039, 0.8193], ["O", 0.7468, 0.9575, 0.5418], ["O", 0.5924, 0.4435, 0.8519], ["Al", 0.6441, 0.4907, 0.6699], ["O", 0.9933, 0.2451, 0.6587], ["O", 0.7827, 0.5002, 0.5444], ["Lu", 0.4743, 0.2054, 0.5571], ["Lu", 0.4, 0.1094, 0.9069], ["O", 0.0161, 0.9798, 0.6527], ["Al", 0.3874, 0.7775, 0.9271], ["Al", 0.9119, 0.3672, 0.6857], ["Lu", 0.8954, 0.4703, 0.9233], ["O", 0.7924, 0.8459, 0.727], ["O", 0.9625, 0.1228, 0.8932], ["Al", 0.87, 0.6012, 0.8178], ["O", 0.9453, 0.5214, 0.6745], ["Lu", 0.6786, 0.2115, 0.7277], ["O", 0.6365, 0.047, 0.772], ["Al", 0.9852, 0.8199, 0.6517], ["Lu", 0.2992, 0.6417, 0.8076], ["Lu", 0.6526, 0.6297, 0.8781], ["Lu", 0.3788, 0.8654, 0.5229], ["Al", 0.1592, 0.1035, 0.5141], ["O", 0.03, 0.2155, 0.8188], ["O", 0.5121, 0.5734, 0.4839], ["O", 0.2625, 0.2546, 0.6895], ["O", 0.223, 0.0667, 0.8661], ["Lu", 0.9509, 0.9658, 0.7376], ["O", 0.5922, 0.6483, 0.9942], ["O", 0.3999, 0.2718, 0.6163], ["O", 0.0069, 0.328, 0.7325], ["O", 0.5312, 0.9377, 0.4858], ["Lu", 0.7382, 0.8565, 0.7942], ["O", 0.9281, 0.7374, 0.7936], ["Al", 0.9086, 0.1049, 0.6533], ["O", 0.4637, 0.6476, 0.9034], ["O", 0.4765, 0.5453, 0.7687], ["Lu", 0.2202, 0.9176, 0.7036], ["O", 0.8545, 0.6095, 0.8735], ["O", 0.78, 0.2693, 0.4864], ["O", 0.5221, 0.0253, 0.591], ["O", 0.4517, 0.9131, 0.9063], ["O", 0.6624, 0.1778, 0.8587], ["O", 0.6053, 0.8578, 0.6649], ["O", 0.7194, 0.7438, 0.4854], ["O", 0.378, 0.3813, 0.4557], ["Lu", 0.8677, 0.5827, 0.61], ["O", 0.2612, 0.5488, 0.9497], ["Lu", 0.1241, 0.6306, 0.9074], ["Al", 0.1733, 0.9432, 0.8993], ["O", 0.7143, 0.5196, 0.9455], ["Lu", 0.2021, 0.6241, 0.5906], ["O", 0.2119, 0.6021, 0.7476], ["O", 0.044, 0.7904, 0.704], ["O", 0.1059, 0.0795, 0.7259], ["O", 0.3862, 0.391, 0.9843], ["O", 0.1323, 0.6739, 0.8397], ["Al", 0.7247, 0.7679, 0.6839], ["Al", 0.9784, 0.0625, 0.8412], ["Al", 0.9398, 0.4472, 0.5346], ["O", 0.4845, 0.465, 0.6709], ["O", 0.3919, 0.5333, 0.5812], ["O", 0.5468, 0.7805, 0.5547], ["O", 0.6369, 0.8178, 0.8531], ["O", 0.3511, 0.4743, 0.8391], ["O", 0.2526, 0.5233, 0.6479], ["O", 0.2299, 0.7961, 0.9121], ["O", 0.2897, 0.0334, 0.5385], ["Al", 0.4806, 0.4253, 0.8089], ["O", 0.0665, 0.0902, 0.5612], ["O", 0.0467, 0.9126, 0.8622], ["Lu", 0.282, 0.9889, 0.8037], ["Lu", 0.4566, 0.8587, 0.6214], ["Lu", 0.0244, 0.6083, 0.7332], ["O", 0.2681, 0.7901, 0.4792], ["O", 0.9076, 0.296, 0.9632], ["O", 0.3083, 0.0176, 0.6471]]}, "structure_after_r2scan": {"lattice_angstrom": [[10.88, 0.0, 0.0], [0.0, 10.88, 0.0], [0.0, 0.0, 31.071]], "sites_fractional": [["Si", 0.9867, 0.985, 0.4346], ["Si", 0.2805, 0.2728, 0.4409], ["Si", 0.0327, 0.5135, 0.4368], ["Si", 0.2252, 0.7301, 0.4327], ["Si", 0.5451, 0.0087, 0.4378], ["Si", 0.7325, 0.2329, 0.4381], ["Si", 0.4772, 0.4914, 0.442], ["Si", 0.7846, 0.7728, 0.4375], ["Si", 0.1366, 0.371, 0.3942], ["Si", 0.3821, 0.1178, 0.3997], ["Si", 0.124, 0.8762, 0.3912], ["Si", 0.3754, 0.6242, 0.3938], ["Si", 0.6234, 0.3814, 0.3982], ["Si", 0.8761, 0.1294, 0.3941], ["Si", 0.6395, 0.8702, 0.3918], ["Si", 0.8811, 0.6194, 0.3965], ["Si", 0.0036, 0.2521, 0.3508], ["Si", 0.2544, 0.0032, 0.3512], ["Si", 0.9973, 0.748, 0.3497], ["Si", 0.2527, 0.5003, 0.3492], ["Si", 0.5018, 0.2499, 0.3527], ["Si", 0.7546, 0.0037, 0.3488], ["Si", 0.5015, 0.7499, 0.3506], ["Si", 0.7496, 0.5003, 0.352], ["Si", 0.125, 0.125, 0.3064], ["Si", 0.375, 0.375, 0.3064], ["Si", 0.125, 0.625, 0.3064], ["Si", 0.375, 0.875, 0.3064], ["Si", 0.625, 0.125, 0.3064], ["Si", 0.875, 0.375, 0.3064], ["Si", 0.625, 0.625, 0.3064], ["Si", 0.875, 0.875, 0.3064], ["Si", 0.0, 0.0, 0.2626], ["Si", 0.25, 0.25, 0.2626], ["Si", 0.0, 0.5, 0.2626], ["Si", 0.25, 0.75, 0.2626], ["Si", 0.5, 0.0, 0.2626], ["Si", 0.75, 0.25, 0.2626], ["Si", 0.5, 0.5, 0.2626], ["Si", 0.75, 0.75, 0.2626], ["Si", 0.125, 0.375, 0.2188], ["Si", 0.375, 0.125, 0.2188], ["Si", 0.125, 0.875, 0.2188], ["Si", 0.375, 0.625, 0.2188], ["Si", 0.625, 0.375, 0.2188], ["Si", 0.875, 0.125, 0.2188], ["Si", 0.625, 0.875, 0.2188], ["Si", 0.875, 0.625, 0.2188], ["Si", 0.0, 0.25, 0.1751], ["Si", 0.25, 0.0, 0.1751], ["Si", 0.0, 0.75, 0.1751], ["Si", 0.25, 0.5, 0.1751], ["Si", 0.5, 0.25, 0.1751], ["Si", 0.75, 0.0, 0.1751], ["Si", 0.5, 0.75, 0.1751], ["Si", 0.75, 0.5, 0.1751], ["Si", 0.125, 0.125, 0.1313], ["Si", 0.375, 0.375, 0.1313], ["Si", 0.125, 0.625, 0.1313], ["Si", 0.375, 0.875, 0.1313], ["Si", 0.625, 0.125, 0.1313], ["Si", 0.875, 0.375, 0.1313], ["Si", 0.625, 0.625, 0.1313], ["Si", 0.875, 0.875, 0.1313], ["Si", 0.0027, 0.9956, 0.0871], ["Si", 0.2467, 0.2557, 0.0855], ["Si", 0.9963, 0.5033, 0.0858], ["Si", 0.2416, 0.7559, 0.0872], ["Si", 0.4948, 0.0073, 0.0865], ["Si", 0.749, 0.2502, 0.0864], ["Si", 0.503, 0.4931, 0.0892], ["Si", 0.7466, 0.7527, 0.0888], ["Si", 0.1222, 0.3846, 0.0396], ["Si", 0.3677, 0.1288, 0.0391], ["Si", 0.118, 0.8723, 0.0371], ["Si", 0.3679, 0.6181, 0.052], ["Si", 0.6246, 0.374, 0.0403], ["Si", 0.872, 0.1169, 0.0457], ["Si", 0.6263, 0.8833, 0.0463], ["Si", 0.8593, 0.6224, 0.043], ["Si", 0.9985, 0.2392, 0.0035], ["Si", 0.2084, 0.0378, 0.9964], ["Si", 0.9643, 0.7547, 0.9978], ["Si", 0.2808, 0.4918, 0.9992], ["Si", 0.4825, 0.2707, 0.9964], ["Si", 0.7719, 0.9735, 0.9994], ["Si", 0.4987, 0.7413, 0.0149], ["Si", 0.6989, 0.5391, 0.9967], ["Lu", 0.122, 0.2561, 0.8855], ["Al", 0.662, 0.8489, 0.5173], ["O", 0.4752, 0.0418, 0.8381], ["O", 0.8594, 0.7486, 0.6449], ["O", 0.1454, 0.8835, 0.7806], ["O", 0.6283, 0.128, 0.4505], ["Al", 0.7451, 0.3266, 0.537], ["Lu", 0.9007, 0.1081, 0.5363], ["O", 0.3732, 0.771, 0.679], ["O", 0.4071, 0.7985, 0.98], ["O", 0.8377, 0.0706, 0.6106], ["O", 0.9013, 0.9895, 0.8034], ["O", 0.9109, 0.2948, 0.5535], ["O", 0.9966, 0.4504, 0.4813], ["Al", 0.6265, 0.6323, 0.76], ["O", 0.5859, 0.786, 0.7614], ["Al", 0.3985, 0.1621, 0.6631], ["Lu", 0.4089, 0.4382, 0.9102], ["O", 0.7227, 0.0437, 0.9575], ["O", 0.9718, 0.4858, 0.7907], ["O", 0.0846, 0.4391, 0.8998], ["Al", 0.9659, 0.3212, 0.7867], ["Lu", 0.5871, 0.5571, 0.5479], ["O", 0.8366, 0.3461, 0.8798], ["O", 0.2503, 0.0126, 0.9459], ["O", 0.542, 0.1327, 0.691], ["O", 0.8037, 0.2953, 0.7879], ["O", 0.7677, 0.3607, 0.6891], ["O", 0.8532, 0.0989, 0.7044], ["O", 0.6934, 0.1756, 0.5566], ["O", 0.3737, 0.9792, 0.7417], ["O", 0.1052, 0.1454, 0.9843], ["O", 0.7323, 0.6204, 0.8025], ["O", 0.8687, 0.8649, 0.9831], ["Al", 0.7307, 0.3224, 0.839], ["O", 0.5477, 0.272, 0.7901], ["Al", 0.4042, 0.4266, 0.6274], ["O", 0.0408, 0.0451, 0.4799], ["O", 0.3143, 0.7967, 0.5806], ["O", 0.5203, 0.2351, 0.9466], ["Lu", 0.1879, 0.9513, 0.5965], ["O", 0.1276, 0.6254, 0.4487], ["Al", 0.7007, 0.0366, 0.5852], ["O", 0.6904, 0.6129, 0.7073], ["Lu", 0.801, 0.1751, 0.9172], ["O", 0.0488, 0.5265, 0.5709], ["O", 0.2293, 0.2217, 0.4868], ["Lu", 0.5506, 0.9429, 0.7211], ["Al", 0.505, 0.8811, 0.8532], ["O", 0.8849, 0.8822, 0.4501], ["O", 0.311, 0.275, 0.8987], ["O", 0.099, 0.7624, 0.6125], ["O", 0.9998, 0.6677, 0.9561], ["O", 0.5834, 0.3632, 0.5405], ["Lu", 0.3721, 0.5885, 0.7012], ["O", 0.3814, 0.8178, 0.8238], ["O", 0.7024, 0.5413, 0.6206], ["Al", 0.1329, 0.2178, 0.7022], ["Al", 0.5893, 0.1295, 0.8141], ["Al", 0.0715, 0.7988, 0.8207], ["O", 0.7636, 0.9467, 0.5429], ["O", 0.6154, 0.4397, 0.8495], ["Al", 0.6665, 0.4843, 0.6706], ["O", 0.014, 0.2395, 0.6591], ["O", 0.8005, 0.4932, 0.5448], ["Lu", 0.4945, 0.1957, 0.5568], ["Lu", 0.407, 0.1045, 0.908], ["O", 0.0383, 0.9733, 0.6506], ["Al", 0.3981, 0.7711, 0.9259], ["Al", 0.9337, 0.3615, 0.6865], ["Lu", 0.9047, 0.4686, 0.9254], ["O", 0.8096, 0.843, 0.727], ["O", 0.9715, 0.1141, 0.8944], ["Al", 0.8879, 0.5963, 0.8187], ["O", 0.9665, 0.5162, 0.6752], ["Lu", 0.699, 0.2036, 0.7279], ["O", 0.654, 0.0399, 0.7726], ["Al", 0.0036, 0.8144, 0.6525], ["Lu", 0.3176, 0.6344, 0.8098], ["Lu", 0.6662, 0.6239, 0.8783], ["Lu", 0.3902, 0.8548, 0.5204], ["Al", 0.1722, 0.0927, 0.5122], ["O", 0.0442, 0.2107, 0.8204], ["O", 0.5172, 0.5659, 0.4842], ["O", 0.2835, 0.245, 0.6896], ["O", 0.233, 0.0588, 0.8653], ["Lu", 0.97, 0.9601, 0.7398], ["O", 0.5956, 0.6459, 0.992], ["O", 0.4211, 0.2646, 0.6163], ["O", 0.029, 0.3214, 0.7332], ["O", 0.5443, 0.936, 0.486], ["Lu", 0.7546, 0.8505, 0.7949], ["O", 0.9447, 0.7327, 0.7938], ["Al", 0.9305, 0.0989, 0.6535], ["O", 0.4728, 0.6418, 0.9006], ["O", 0.4949, 0.539, 0.7685], ["Lu", 0.2387, 0.9096, 0.7017], ["O", 0.8704, 0.6067, 0.8742], ["O", 0.7899, 0.268, 0.4844], ["O", 0.5423, 0.0201, 0.5924], ["O", 0.4613, 0.9083, 0.9057], ["O", 0.6814, 0.1744, 0.8578], ["O", 0.6211, 0.8457, 0.6646], ["O", 0.7258, 0.7387, 0.484], ["O", 0.3812, 0.3782, 0.4545], ["Lu", 0.8895, 0.5784, 0.6105], ["O", 0.2695, 0.5478, 0.9496], ["Lu", 0.1307, 0.6293, 0.908], ["Al", 0.1836, 0.9372, 0.8992], ["O", 0.7201, 0.5167, 0.9446], ["Lu", 0.2216, 0.6137, 0.5923], ["O", 0.2315, 0.6013, 0.7486], ["O", 0.0625, 0.7869, 0.7048], ["O", 0.1251, 0.0716, 0.7245], ["O", 0.3887, 0.3894, 0.9849], ["O", 0.147, 0.6669, 0.8394], ["Al", 0.7435, 0.7608, 0.6845], ["Al", 0.9932, 0.0559, 0.8427], ["Al", 0.9573, 0.441, 0.5342], ["O", 0.5069, 0.4585, 0.6714], ["O", 0.413, 0.5274, 0.5827], ["O", 0.5609, 0.7742, 0.5545], ["O", 0.6492, 0.8129, 0.8527], ["O", 0.3706, 0.464, 0.8394], ["O", 0.2736, 0.512, 0.6493], ["O", 0.2422, 0.7908, 0.9102], ["O", 0.3049, 0.0252, 0.5365], ["Al", 0.499, 0.418, 0.8088], ["O", 0.0822, 0.0771, 0.5597], ["O", 0.0548, 0.9038, 0.8642], ["Lu", 0.298, 0.9868, 0.8025], ["Lu", 0.4744, 0.85, 0.6199], ["Lu", 0.0434, 0.6055, 0.7347], ["O", 0.2734, 0.7946, 0.4759], ["O", 0.9172, 0.2924, 0.9625], ["O", 0.3267, 0.0105, 0.6457]]}, "definitions": "The barrier for holes is the channel's valence edge less the insulator's, and that for electrons is the insulator's conduction edge less the channel's. By our own rule, the glass's valence edge passes over one filled level for every 20 anions, which in oxides usually puts it 0.2 to 0.7 eV under the highest, and with nitrogen can put it further. Its conduction edge passes over up to as many empty levels that are spread over fewer than ten atoms.", "run_times": ["r²SCAN and HSE06 on the channel's crystal in our DFT code (8 atoms): 26 s on 16 vCPUs (Intel Xeon).", "melt, quench and vibrations of the glass with PET-MAD, 6 runs (110 atoms): 2,992 to 3,443 s each on 4 vCPUs (AMD EPYC).", "r²SCAN relaxation of the glass in our DFT code, 6 runs (110 atoms): 153 to 963 s each on 16 vCPUs (AMD EPYC, Intel Xeon).", "levels of the glass in our DFT code, once with HSE06 and twice with dielectric-dependent PBE0, 6 runs (110 atoms): 305 to 1,086 s each on 16 vCPUs (AMD EPYC, Intel Xeon).", "melt and quench of the insulator on the channel with PET-MAD, 10 runs (224 atoms): 840 to 2,180 s each on 16 vCPUs (AMD EPYC, Intel Xeon).", "r²SCAN relaxation of the stack in our DFT code, 10 runs (224 atoms): 108 to 184 s each on 16 vCPUs (AMD EPYC, Intel Xeon)."]}